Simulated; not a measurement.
{"formula": "BaTiO3", "space_group": "R3m", "property": "point defect", "of": {"defect": "Cu on Ti's site"}, "method": {"name": "HSE06 supercell at one k-point, with the atoms relaxed from where r²SCAN left them after a search in PBEsol, and corrected for its size, with r²SCAN's changes of energy in a larger supercell of 130 atoms", "program": "VASP 6.6.1, with our DFT code for the band gap and the permittivities, and pydefect 0.10.1 for the correction", "known_error": "Twelve levels of V to Ni in five semiconductors, none an oxide or halide, lay 0.2 eV too near the valence band on average and up to 0.75; those tests had no larger supercell and no relaxation in the hybrid. This method failed a later check on 3d metals on a host atom's site, though it would have passed without the cases in Ge. It missed 10 of 29 measured levels, and we allowed at most a fifth. With each missed one put at a band edge, it was off by 22% of the gap on average, and a guess of mid-gap by 22%. That leaves out 16 more, which it hadn't settled or hadn't been run for. Of the 14 in hosts other than Ge it missed 1, and was off by 9%, against that guess's 22%."}, "notes": ["Charges from −1 to −3 were calculated, in a supercell of 60 atoms whose images lie 9.8 Å apart. There, at one mean-value k-point, away from Γ, VASP relaxed 14 defect structures with PBEsol, and then, with r²SCAN, the best at each charge that the defect held. A relaxation stops, often at its first step in the second functional, once it is predicted to gain under 4 meV more in the first or 8 meV in the second, and that gain is counted. One that runs out of steps may have up to 50 meV left. The size correction (after Kumagai and Oba) uses a static permittivity of 24 to 46 by axis.", "Where Cu has a partly filled d or f shell, its levels are less sure, since its starting structures and spins come from semilocal functionals, and a hybrid too can misplace such a shell.", "Each charge's spin was chosen at a k-point that splits degenerate levels, and in PBEsol unless another came close there, so a higher one may be the true one. Only the nearest neighbours are listed, so longer bonds may be left out.", "In such a compound of Ti, HSE06's gap may be too wide as well as too narrow, and the levels' depths err with it.", "The remaining notes are on the crystal's structure and ground state.", "The gap in r²SCAN is typically 20 to 30% too narrow, by our tests."], "caution": "Some of these results are doubtful; see the notes after them.", "structure": {"cell": {"a": 5.68, "c": 6.994}, "sites": [["Ba", "3a", 0, 0, 0], ["Ti", "3a", 0, 0, 0.4865], ["O", "9b", 0.1635, 0.8365, 0.3496]], "relaxed_in": "r²SCAN", "starting_structure": "a measured one from the Crystallography Open Database"}, "values": {"host_band_gap_eV": 4.2, "stable_charges": [0, -1, -2, -3], "further_charges_may_be_stable": true, "transition_levels": [{"charges": "0/-1", "above_valence_band_eV": null, "below_conduction_band_eV": null}, {"charges": "-1/-2", "above_valence_band_eV": 0.98, "below_conduction_band_eV": 3.22}, {"charges": "-2/-3", "above_valence_band_eV": 3.02, "below_conduction_band_eV": 1.19}], "capture_of_a_carrier": {"charge_before": -3, "captures": "hole", "zero_phonon_line_eV": 3.02, "relaxation_energy_eV": 0.83, "mean_phonon_energy_meV": 74, "huang_rhys_factor": 11.2, "classical_barrier_to_nonradiative_capture_eV": 1.44, "emission_peak_if_radiative_eV": 2.19, "emission_width_at_300_K_eV": 0.62}}, "ground_state": {"method": "r²SCAN", "program": "our DFT code", "energy_above_hull_meV_per_atom": 0, "magnetic_order": "none"}, "notes_on_the_results": {"notes": ["VASP then relaxed the perfect cell and three of the defect's structures in HSE06, on the same lattice. The perfect cell's atoms moved by up to 0.03 Å, which gained 0.13 eV, and the defect's structures were given the same moves beforehand. The valence-band top is the perfect cell's highest level, moved by r²SCAN's step from its k-point to the true top. The gap of 4.20 eV is HSE06's by our DFT code on r²SCAN's structure, plus the 0.24 eV by which relaxing widened it at the cell's k-point.", "With r²SCAN, VASP also relaxed the states that are stable or nearly so in a larger supercell, of 130 atoms whose images lie 12.7 Å apart, and corrected them likewise. That changed their energies by +0.04 eV at −1, +0.17 eV at −2 and +0.28 eV at −3. HSE06 wasn't run in that cell, and its energies at those charges are given the same changes. A still larger cell might move a level by up to as much again, either way.", "As the Fermi level rises through the gap, the defect's charge goes from 0 to −1, then −2, then −3. (0/−1) isn't settled: at a charge of 0, a further hole may well be held like the one before it, but this method can't show by how much. (−1/−2) lies 0.98 eV above the valence-band top and 3.22 eV below the conduction-band bottom. (−2/−3) lies 3.02 eV above the valence-band top and 1.19 eV below the conduction-band bottom. It isn't known whether the defect can turn positive.", "Counting from the valence-band top, the study from r²SCAN's energies, in HSE06's gap of 3.96 eV on r²SCAN's structure, has (0/−1) not settled; (−1/−2) at 1.58 eV; (−2/−3) at 2.79 eV.", "At a charge of −3, it has 6 O at 2.12 to 2.34 Å, where Ti had 6 O at 1.84 to 2.20 Å. At a charge of −2, with one unpaired electron and 74% of the atoms' spin on one Cu, it has 6 O at 2.04 to 2.25 Å, where Ti had 6 O at 1.84 to 2.20 Å. At a charge of −1, with two unpaired electrons and 49% of the atoms' spin on one Cu, it has 6 O at 1.98 to 2.13 Å, where Ti had 6 O at 1.84 to 2.20 Å.", "The defect's own relaxation in HSE06 gained 0.05 eV at −1, 0.05 eV at −2 and 0.14 eV at −3.", "At a charge of −3 the defect can capture a hole from the valence-band top, which frees 3.02 eV. The atoms then move, by 2.0 amu^½ Å in mass-weighted distance, and give 0.83 eV to phonons, so the emission peaks at 2.19 eV. Of that relaxation, 0.29 eV is the correction for the cell's size, mostly for the ions' polarisation beyond it. The motion and its forces are only those within the cell. By the forces that set off that motion, the phonons' mean energy is 74 meV, and so the Huang–Rhys factor is 11. That makes the band 0.58 eV wide at half its height in the cold, and 0.62 eV at 300 K. The two states' parabolas cross 1.4 eV up, which is the classical barrier to capture without light. Any error in HSE06's gap passes into these energies. Stiff modes rule the phonons' mean energy, so the Huang–Rhys factor is a lower bound. This isn't the light of a transition within Cu's own d or f shells, which wasn't calculated. In our one test, HSE06 put the emission of C in GaN 0.6 eV too low.", "The functionals r²SCAN, HSE06 and DD-RSH-CAM agree that this defect can turn negative (an acceptor level), and that it is stable at a charge of 0, −1, −2 and −3. A level counts here however deep it is, and needn't dope the crystal. Further charges may be stable in each. Of the levels that can be compared, (−1/−2) differs most: r²SCAN, HSE06 and DD-RSH-CAM put it 40%, 23% and 17% of the way up their gaps, and differ by 23% of the gap. Levels that aren't settled in r²SCAN, HSE06 or DD-RSH-CAM are left out of this comparison, and the functionals may differ more on those. These results aren't independent: each hybrid starts from r²SCAN's structures and spins and tries no other charge, and r²SCAN takes HSE06's band edges."]}, "run_times": {"this_property": ["Our DFT code, r²SCAN single point, 2 runs (5 atoms): 6 s (128 k-points) and 8 s (9×9×9 k-mesh) on 4 vCPUs (AMD EPYC).", "Our DFT code, HSE06 single point with band energies (5 atoms, 128 k-points, bands at 2 k-points): 14 s on 16 vCPUs (AMD EPYC).", "Our DFT code, r²SCAN single point with band energies (5 atoms, 250 k-points, bands at 4 k-points): 6 s on 4 vCPUs (AMD EPYC).", "Our DFT code, r²SCAN DFPT Γ-point phonons, permittivity and Born charges with their ground state (5 atoms, 128 k-points, further k-points of its own for the field's response): 19 s on 4 vCPUs (AMD EPYC).", "pydefect, finite-size charge corrections, 25 runs: 2 to 3 s each on 4 vCPUs, summing to 62 s.", "Its runs, timed or not, include those on the perfect crystal, and the semilocal search for the defect's structures."]}}